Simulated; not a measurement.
{"formula": "AgAsSe3F6", "space_group": "C2/m", "property": "band gap under pressure", "method": {"name": "r²SCAN+rVV10, from cells of slightly less and more volume with the shape and atoms relaxed, at 0 K", "program": "dft", "known_error": "In our tests of r²SCAN on nine mostly stiff crystals without moments, the gap's dE/d ln V was on average 1.0 eV from the measured one and its dE/dP 7 meV per GPa, though a soft crystal's error per GPa can be many times that."}, "notes": ["Its molecules, chains or layers are only weakly bound to one another, so the modulus, and any slope per GPa, is rough.", "The remaining notes are on the crystal's structure and ground state.", "r²SCAN+rVV10 puts Cu's and Ag's filled d levels too high, so such a compound's gap is typically 1 to 2 eV too narrow, and can close."], "caution": "Some of these results are doubtful; see the notes after them.", "structure": {"cell": {"a": 9.196, "b": 15.287, "c": 5.228, "beta": 92.59}, "sites": [["Ag", "2a", 0, 0, 0], ["Ag", "2d", 0, 0.5, 0.5], ["As", "4g", 0, 0.3244, 0], ["Se", "4i", 0.2249, 0, 0.6195], ["Se", "8j", 0.1099, 0.1184, 0.3949], ["F", "8j", 0.099, 0.3278, 0.2906], ["F", "8j", 0.1123, 0.2445, 0.8837], ["F", "8j", 0.1148, 0.4066, 0.887]], "relaxed_in": "r²SCAN+rVV10", "starting_structure": "a measured one from the Crystallography Open Database"}, "values": {"gap_slope_with_pressure_meV_per_GPa": -34.0, "gap_slope_with_log_volume_eV": 0.97, "least_direct_gap_slope_with_log_volume_eV": 0.65, "hydrostatic_bulk_modulus_GPa": 28.4}, "ground_state": {"method": "r²SCAN+rVV10", "program": "dft", "energy_above_hull_meV_per_atom": 0, "band_gap_eV": 1.9, "magnetic_order": "none"}, "notes_on_the_results": {"notes": ["With 2% less and more volume (steps of 0.02 in ln V), and the shape and atoms relaxed, the pressure changes by +0.61 and −0.53 GPa, which is a bulk modulus of 28.4 GPa. Each 1% of volume changes a by 0.33%, b by 0.40% and c by 0.27%, and the angles too.", "The r²SCAN+rVV10 gap changes by −19 meV when squeezed and by +20 meV when stretched, so dE/d ln V is 0.97 eV and dE/dP is −34.0 meV per GPa.", "The least direct gap changes by −12 meV when squeezed and by +14 meV when stretched, so its dE/d ln V is 0.65 eV and its dE/dP is −22.9 meV per GPa.", "In this method a strain lowers the structure's energy, so it is mechanically unstable, and these results are for it with its symmetry kept.", "A slope of under 1 eV in the volume is within the method's error, so even its sign is unsure."]}, "run_times": {"this_property": ["r²SCAN+rVV10 relaxation in a fixed cell, 7 runs (22 atoms, 120 k-points): from 15 s (1 step) to 46 s (5 steps) on 16 vCPUs (AMD EPYC), summing to 3.5 min.", "r²SCAN+rVV10 single point with band energies, 3 runs (22 atoms): from 15 s (36 k-points, bands at 38 k-points) to 16 s (36 k-points, bands at 43 k-points) on 16 vCPUs (AMD EPYC), summing to 46 s.", "Together these used 69 vCPU-minutes."]}}